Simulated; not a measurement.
{"formula": "Rb3NaMg2Br8", "space_group": "P-3m1", "property": "refractive index and optical absorption", "method": {"name": "r²SCAN+rVV10 by independent particles, moved to HSE06's gap, without excitons, local fields, phonons or spin–orbit coupling", "program": "dft", "known_error": "In our tests on 54 crystals with direct gaps over 1.2 eV, it missed the refractive index measured below the gap by 3% on average, while Abbe numbers were about a quarter too high, and absorption near the edge was often only half the measured."}, "notes": ["The onsets rest on HSE06's gap, which is too narrow in such halides, and leave out excitons, which lower a real edge and so take back part of that error. In our tests on five, that gap lay from 1.5 eV under the measured edge of absorption to 0.3 above it.", "The remaining notes are on the crystal's structure and ground state.", "The gap of a halide in r²SCAN+rVV10 is typically 25 to 35% too narrow, by our tests."], "caution": "Some of these results are doubtful; see the notes after them.", "structure": {"cell": {"a": 7.632, "c": 9.63}, "sites": [["Rb", "1a", 0, 0, 0], ["Rb", "2d", "1/3", "2/3", 0.3923], ["Na", "1b", 0, 0, 0.5], ["Mg", "2d", "1/3", "2/3", 0.8035], ["Br", "2d", "1/3", "2/3", 0.055], ["Br", "6i", 0.1645, 0.8355, 0.6899]], "relaxed_in": "r²SCAN+rVV10", "starting_structure": "a calculated one from the Alexandria database"}, "values": {"refractive_index_at_long_wavelengths": 1.65, "electronic_permittivity": 2.73, "refractive_index_at_589_nm": 1.68, "refractive_index_at_589_nm_by_polarisation": {"across c": 1.67, "along c": 1.69}, "birefringence_at_long_wavelengths": 0.021, "birefringence_at_589_nm": 0.021, "abbe_number": 37, "onset_of_direct_absorption_at_1_per_μm_eV": 5.4, "onset_above_band_gap_eV": 0.09, "onset_of_direct_absorption_at_10_per_μm_eV": 6.36, "direct_absorption_at_589_nm_per_μm": 0, "efficiency_of_an_ideal_solar_cell_0.5_μm_thick_by_direct_absorption_percent": 0.0}, "ground_state": {"method": "r²SCAN+rVV10", "program": "dft", "energy_above_hull_meV_per_atom": 55, "magnetic_order": "none"}, "notes_on_the_results": {"notes": ["Every transition is moved up by 0.57 eV, which makes the least direct gap 5.31 eV, as in HSE06. That is also its band gap.", "The transition across r²SCAN+rVV10's least direct gap, at Γ, is forbidden or nearly so: its Kane energy 2|p|²/m is under 0.01 eV. The first transition at that point whose mean Kane energy is 1 eV or more lies 0.06 eV higher.", "Some polarisation reaches 1 per μm at 5.38 eV, and at 5.92 eV all of them do, a spread of 0.53 eV. By axis, it is first reached at 5.38 eV across c and 5.92 eV along c.", "Up to 12 eV, the mean ε₂, smoothed by 0.1 eV, has peaks of 3.9 at 7.9 eV and 4.7 at 9.2 eV.", "Spin–orbit coupling, which is left out, narrows the least direct gap by 0.12 eV, and may move the onsets by as much."]}, "run_times": {"this_property": ["HSE06 single point with band energies (14 atoms, 18 k-points, bands at 2 k-points): 30 s on 16 vCPUs (Intel Xeon).", "r²SCAN+rVV10 single point with independent-particle optics (14 atoms, 36 k-points, 139 bands, k·p interpolation between the k-points): 67 s on 4 vCPUs (Intel Xeon).", "r²SCAN+rVV10 single point with independent-particle optics (14 atoms, 36 k-points, 1 k-point for the optics, 45 empty bands): 35 s on 4 vCPUs (Intel Xeon).", "Together these used 15 vCPU-minutes."]}}